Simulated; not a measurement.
{"formula": "HfS2", "space_group": "P-3m1", "property": "point defect", "of": {"defect": "interstitial Li"}, "method": {"name": "HSE06 supercell at one k-point, with the atoms held where r²SCAN+rVV10 left them after a search in PBEsol, and corrected for its size", "program": "VASP 6.6.1, with our DFT code for the band gap and the permittivities, and pydefect 0.10.1 for the correction", "known_error": "This sort of defect wasn't checked systematically, but donors' levels deeper than 0.1 eV were 0.3 eV from measured ones on average, and anion vacancies' 0.5 eV."}, "notes": ["Charges from +1 to −1 were calculated, in a supercell of 54 atoms whose images lie 10.9 Å apart. There, at one mean-value k-point, away from Γ, VASP relaxed eight defect structures with PBEsol, and then, with r²SCAN+rVV10, the best at each charge that the defect held. A relaxation stops, often at its first step in the second functional, once it is predicted to gain under 4 meV more in the first or 8 meV in the second, and that gain is counted. One that runs out of steps may have up to 50 meV left. The size correction (after Kumagai and Oba) uses a static permittivity of 5 to 36 by axis.", "The remaining notes are on the crystal's structure and ground state.", "A crystal with this formula and space group has been made, but this one began from another, predicted structure, and needn't have the same arrangement of atoms.", "The gap in r²SCAN+rVV10 is typically 20 to 30% too narrow, by our tests."], "caution": "Some of these results are doubtful; see the notes after them.", "values": {"stable_charges": null, "transition_levels": null}, "structure": {"cell": {"a": 3.63, "c": 5.88}, "sites": [["Hf", "1a", 0, 0, 0], ["S", "2d", "1/3", "2/3", 0.2446]], "relaxed_in": "r²SCAN+rVV10", "starting_structure": "a guess, made by putting other elements into another crystal's structure, and relaxing or resizing it with learned potentials"}, "ground_state": {"method": "r²SCAN+rVV10", "program": "our DFT code", "energy_above_hull_meV_per_atom": 0, "magnetic_order": "none"}, "notes_on_the_results": {"notes": ["VASP then ran HSE06 on two of the defect's structures and on the perfect cell, with the atoms held. Those are the states that were stable in r²SCAN or might become so, and the hybrid hasn't tested any other charge. The valence-band top is the perfect cell's highest level, moved by r²SCAN's step from its k-point to the true top, and the gap of 1.9 eV is HSE06's by our DFT code. These values leave out spin–orbit coupling, which hardly changes the ground state's gap.", "Its levels in HSE06 aren't settled, since not every run finished soundly.", "Counting from the valence-band top, the study from r²SCAN+rVV10's energies, in the same gap, has (+1/0) shallow, about 0.024 eV from the conduction-band bottom by a hydrogen-like model.", "These further numbers aren't settled. HSE06 has only a state at a charge of +1, and so no level.", "The remaining notes are on the crystal's structure and ground state.", "The crystal's relaxation began in space group P-3m1 with 9 atoms in the primitive cell, and ended within 0.03 Å of a smaller cell in that group.", "Only estimates put some other structures of this formula higher, so one may still be lower. They rest on stored DFT results in our DFT code's r²SCAN, shifted by a fit to the scale of our DFT code's r²SCAN+rVV10. Only the shift depends on structures that a learned potential relaxed."]}, "run_times": {"this_property": ["Our DFT code, r²SCAN single point, 2 runs (3 atoms): 4 s (196 k-points) and 5 s (700 k-points) on 4 vCPUs (AMD EPYC).", "Our DFT code, r²SCAN single point with band energies, 3 runs (3 atoms): from 6 s (196 k-points, bands at 119 k-points) to 6 s (320 k-points, bands at 4 k-points) on 4 vCPUs (AMD EPYC), summing to 18 s.", "Our DFT code, HSE06 single point with band energies (3 atoms, 288 k-points, bands at 4 k-points): 49 s on 16 vCPUs (Intel Xeon).", "Our DFT code, r²SCAN DFPT Γ-point phonons, permittivity and Born charges with their ground state (3 atoms, 288 k-points, further k-points of its own for the field's response): 27 s on 4 vCPUs (AMD EPYC).", "pydefect, finite-size charge corrections, 9 runs: 2 to 3 s each on 4 vCPUs, summing to 24 s.", "Its runs, timed or not, include those on the perfect crystal, and the semilocal search for the defect's structures."]}}